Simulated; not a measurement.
{"formula": "K2TlFeF6", "space_group": "P2_1/c", "property": "refractive index and optical absorption", "method": {"name": "r²SCAN+U by independent particles, moved to HSE06's gap, without excitons, local fields, phonons or spin–orbit coupling", "program": "dft", "known_error": "We have no test on magnets, and in our tests on 54 other crystals with direct gaps over 1.2 eV, it missed the refractive index measured below the gap by 3% on average."}, "notes": ["In a magnet one shift for all transitions is crude, and those within an ion's own shell, which colour many such crystals, are missing. If p, d or f levels of Tl form a band edge, spin–orbit coupling mixes them, which can brighten a weak or forbidden transition, though not one that parity forbids.", "The onsets share the error of HSE06's gap. In our tests on 44 magnetic insulators of 3d metals, HSE06 missed the measured gap, mostly an edge of absorption, by 0.7 eV on average, and was usually too wide.", "The remaining notes are on the crystal's structure and ground state.", "In our tests on five chlorides and bromides, the gap in r²SCAN with a U was up to 1.5 eV too narrow. We have tested no fluoride, whose gap may be several eV too narrow.", "r²SCAN+U can choose the wrong magnetic order, or give one to a crystal that really has none."], "structure": {"cell": {"a": 6.127, "b": 6.475, "c": 10.716, "beta": 125.53}, "sites": [["K", "4e", 0.2621, 0.0523, 0.7446], ["Tl", "2a", 0, 0, 0], ["Fe", "2d", 0.5, 0, 0.5], ["F", "4e", 0.1843, 0.0632, 0.2953], ["F", "4e", 0.2829, 0.6639, 0.0417], ["F", "4e", 0.4259, 0.2445, 0.5773]], "relaxed_in": "r²SCAN+U (U = 2.5 eV on Fe)", "starting_structure": "a calculated one from the Alexandria database"}, "values": {"refractive_index_at_long_wavelengths": 1.58, "electronic_permittivity": 2.51, "refractive_index_at_589_nm": 1.61, "birefringence_at_long_wavelengths": 0.006, "birefringence_at_589_nm": 0.007, "abbe_number": 33, "onset_of_direct_absorption_at_1_per_μm_eV": 4.2, "onset_above_band_gap_eV": 0.03, "onset_of_direct_absorption_at_10_per_μm_eV": 5.18, "direct_absorption_at_589_nm_per_μm": 0, "efficiency_of_an_ideal_solar_cell_0.5_μm_thick_by_direct_absorption_percent": 0.0}, "ground_state": {"method": "r²SCAN+U", "program": "dft", "energy_above_hull_meV_per_atom": 19, "magnetic_order": "antiferromagnetic"}, "notes_on_the_results": {"notes": ["Every transition is moved up by 0.97 eV, which makes the least direct gap 4.18 eV, as in HSE06. That is also its band gap, to within 0.02 eV.", "The transition across r²SCAN+U's least direct gap is weak: its Kane energy 2|p|²/m is 0.12 eV, as a mean over polarisations. Several states lie at each end, and the Kane energy is summed over those at one end. The first transition at that point whose mean Kane energy is 1 eV or more lies 0.95 eV higher.", "The polarisations' onsets lie close together: their spread, from where one reaches 1 per μm to where all do, is 0.01 eV.", "Up to 11 eV, the mean ε₂, smoothed by 0.1 eV, has 6 peaks, of which the lowest in energy and the most prominent are 0.27 at 4.4 eV, 1.0 at 5.3 eV, 3.5 at 7.3 eV and 3.1 at 8.6 eV."]}, "run_times": {"this_property": ["HSE06 single point with band energies (40 atoms, 12 k-points, bands at 7 k-points, spin-polarised): 1.8 min on 32 vCPUs (Intel Xeon).", "r²SCAN+U single point with independent-particle optics (40 atoms, 54 k-points, 336 bands, k·p interpolation between the k-points, spin-polarised): 4.2 min on 16 vCPUs (Intel Xeon).", "r²SCAN+U single point with independent-particle optics (40 atoms, 54 k-points, 1 k-point for the optics, 88 empty bands, spin-polarised): 42 s on 16 vCPUs (AMD EPYC).", "Together these used 2.3 vCPU-hours."]}}